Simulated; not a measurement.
{"formula": "DyRuAsO", "space_group": "P4/nmm", "property": "plasma frequency and Fermi velocity", "method": {"name": "r²SCAN", "program": "Our DFT code and BoltzTraP2 26.3.1", "known_error": "In our tests on 28 metals, its plasma frequencies missed the measured ones by 13% in the median and were mostly too high, most of all in the magnets Fe and FeSn, at 1.7 and 2.6 times the measured."}, "notes": ["BoltzTraP2 interpolated the bands from 369 irreducible k-points. The sums over the Fermi surface are at 300 K, without spin–orbit coupling. The plasma frequency is Drude's, unscreened. All electrons are taken to have one mean free path λ, which isn't calculated. Correlations that make electrons heavier are left out.", "The remaining notes are on the crystal's structure and ground state.", "Dy is calculated as trivalent, with its 4f electrons held in the core, so their moment and levels are left out. Its PAW file is pslibrary's, regenerated with an added f projector that was set by agreement with VASP."], "structure": {"origin_choice": 2, "cell": {"a": 4.015, "c": 8.054}, "sites": [["Dy", "2c", 0.25, 0.25, 0.3708], ["Ru", "2a", 0.75, 0.25, 0], ["As", "2c", 0.25, 0.25, 0.8343], ["O", "2b", 0.75, 0.25, 0.5]], "relaxed_in": "r²SCAN", "starting_structure": "a measured one from the Crystallography Open Database"}, "values": {"plasma_frequency_eV": 2.83, "rms_fermi_velocity_1e5_m_per_s": 4.63, "resistivity_times_mean_free_path_1e-16_ohm_m2": 29.4, "lowest_plasma_frequency_eV": 0.42, "highest_plasma_frequency_eV": 3.45, "resistivity_times_mean_free_path_along_best_axis_1e-16_ohm_m2": 19.8, "resistivity_times_mean_free_path_along_worst_axis_1e-16_ohm_m2": null}, "ground_state": {"method": "r²SCAN", "program": "our DFT code", "energy_above_hull_meV_per_atom": 0, "magnetic_order_without_4f_moments": "none"}, "notes_on_the_results": {"notes": ["The plasma frequency is 3.45 eV in the ab plane and 0.42 along c, with a root mean square of 2.83. On their own k-mesh, these sums have 0.23 states per eV and atom at the Fermi level.", "The resistivity times λ is 19.8 × 10⁻¹⁶ Ω m² in the ab plane and 1600 along c, with a harmonic mean of 29.4. A product of over 999 isn't given as a value, since it is only rough, and the k-mesh's noise can make it far too low.", "The remaining notes are on the crystal's structure and ground state.", "The crystal's relaxation began in space group Pmmn with 8 atoms in the primitive cell, and ended within 0.03 Å of the higher symmetry of space group P4/nmm."]}, "run_times": {"this_property": ["Our DFT code, r²SCAN single point with band energies, 2 runs (8 atoms, 384 k-points): 15 s (bands at 160 k-points) and 17 s (bands at 65 k-points) on 4 vCPUs (AMD EPYC).", "Our DFT code, r²SCAN single point with band energies, 3 runs (8 atoms, 384 k-points): from 10 s (bands at 320 k-points) to 17 s (bands at 369 k-points) on 16 vCPUs (AMD EPYC), summing to 38 s.", "BoltzTraP2, band interpolation and Boltzmann transport, 3 runs (8 atoms, 6 bands): from 2 s (65 irreducible k-points) to 3 s (369 irreducible k-points) on 4 vCPUs (AMD EPYC), summing to 8 s.", "Together these used 13 vCPU-minutes."]}}